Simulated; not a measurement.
{"material": "amorphous Sn₅₀Ga₄₀Mg₁₀ oxide", "family": "amorphous oxide semiconductors", "design": {"base": "Sn", "second": "Mg", "second_percent": 10, "third": "Ga", "third_percent": 40, "fourth": null, "fourth_percent": 0}, "nominal_atomic_percent": {"Ga": 14.81, "Mg": 3.7, "O": 62.96, "Sn": 18.52}, "method": "One cell of this glass, which learned potentials quenched from the melt and DFT then relaxed. One cell's values scatter about the glass's. Springs kept the hot anions from pairing. So fast a quench leaves more disorder than a real glass has, and the composition may really crystallise or unmix. VASP then calculated the cells in r²SCAN+rVV10 at one k-point, without spin. A cell counts as relaxed if no force is over 0.15 eV/Å. A learned potential proposes how the ions follow a strain or a field, and directions in which it slides are pinned. That can leave one cell's modulus a fifth too high. The moduli are Voigt's averages, an upper bound. Neighbours are counted within 1.32 times the cation's usual distance to its three nearest anions, and their means are over the cations. The mean bond length averages each kind of bond's median. The formation energy is from the elements' crystals and molecules, whose runs had their own cutoff and k-meshes, with no correction. The electrons' responses are plain r²SCAN's. The spectrum is of independent electrons on a finer mesh, with the empty bands raised by HSE06's shift. Tauc's line is fitted where α is 30,000 to 200,000 per cm, and no gap is given where it ends well below the cells' lowest transitions. The index is at 633 nm, from ε∞ in a finite field, with that spectrum's dispersion.", "check_against_measurements": {"summary": "Against measurements on dense films and bulk glasses of oxides and oxynitrides, this method's mean error, and its root-mean-square error in a change, were: density 1% low and 5% (45 cases); Young's modulus 18% low and 21% (29 cases); index 1% high and 3% (34 cases); dielectric constant κ 3% low and 37% (76 cases); Tauc gap 13% low and 23% (31 cases, and 1 with no value). Over amorphous materials of all sorts, they were 1% high and 2% for 50 bond lengths, and 1% high and 13% for 53 coordination numbers. No formation energy or thermal conductivity was compared.", "properties": {"density": {"bar": "met", "least_change_taken_as_resolved": "12%"}, "Young's modulus": {"bar": "missed, with an error in a change of 21% (23% among films), against a bar of 11% and 64% for predicting no change", "least_change_taken_as_resolved": "26%"}, "refractive index": {"bar": "missed, with an error in a change of 4.1% among films, against a bar of 3.5% and 19% for predicting no change", "least_change_taken_as_resolved": "7%"}, "dielectric constant κ": {"bar": "missed, with an error in a change of 37% (45% among films), against a bar of 15% and 90% for predicting no change", "least_change_taken_as_resolved": "57%"}, "mean bond length": {"bar": "missed, with an error in a change of 2.7% among films, against a bar of 2% and 22% for predicting no change", "least_change_taken_as_resolved": "4%"}, "mean coordination number": {"bar": "missed, with an error in a change of 13% (15% among films), against a bar of 10% and 69% for predicting no change", "least_change_taken_as_resolved": "17%"}}}, "atoms_in_the_cell": {"Ga": 16, "Mg": 3, "O": 65, "Sn": 19}, "density_g_per_cm3": 6.068, "youngs_modulus_gpa": 130.148, "mean_coordination": 5.474, "mean_bond_length_angstrom": 2.006, "formation_energy_ev_per_atom": -1.928, "bulk_modulus_gpa": 105.804, "shear_modulus_gpa": 50.251, "failures": [], "structure_from_the_learned_potential": {"cubic_cell_side_angstrom": 10.72, "positions_angstrom": {"Ga": [[5.629, 8.685, 10.602], [0.142, 4.155, 7.854], [7.531, 3.224, 3.944], [9.455, 2.076, 6.202], [2.009, 6.574, 9.74], [5.782, 10.321, 4.691], [8.346, 9.352, 8.23], [2.786, 5.392, 7.029], [3.932, 7.241, 1.814], [4.816, 4.255, 2.542], [4.556, 6.547, 4.918], [7.043, 2.637, 8.285], [7.351, 3.235, 0.686], [2.116, 2.083, 7.13], [7.744, 0.479, 0.244], [3.054, 9.362, 3.776]], "Mg": [[8.22, 8.798, 1.84], [7.985, 0.686, 3.276], [7.751, 5.125, 7.011]], "O": [[0.319, 6.892, 10.607], [0.734, 2.427, 8.544], [6.653, 3.798, 9.723], [4.547, 6.028, 3.126], [9.247, 4.948, 8.512], [2.971, 2.064, 5.346], [2.455, 7.732, 3.151], [4.546, 10.117, 9.861], [0.328, 3.33, 3.48], [9.072, 2.085, 10.665], [8.341, 2.624, 2.326], [5.163, 6.888, 0.259], [6.34, 1.628, 0.718], [1.772, 9.283, 1.101], [6.557, 4.612, 1.741], [4.269, 4.113, 0.61], [1.005, 6.025, 8.127], [3.388, 5.459, 8.913], [2.23, 9.775, 5.403], [8.278, 1.817, 4.86], [6.57, 0.954, 8.726], [0.937, 6.163, 5.474], [8.77, 10.346, 9.699], [3.379, 1.186, 0.337], [5.928, 0.749, 3.222], [3.169, 3.149, 2.702], [10.189, 8.615, 2.16], [4.105, 4.828, 5.765], [4.018, 2.39, 7.723], [8.171, 7.13, 0.588], [8.931, 0.039, 1.715], [9.583, 10.665, 7.244], [7.391, 8.903, 6.705], [4.393, 9.018, 1.463], [0.608, 0.128, 10.242], [4.704, 9.307, 7.242], [4.698, 8.815, 4.441], [9.292, 7.716, 8.408], [0.982, 3.954, 0.348], [5.406, 0.865, 6.024], [0.971, 1.66, 1.691], [6.245, 5.948, 8.264], [10.369, 5.932, 2.694], [6.25, 6.819, 5.651], [7.601, 7.404, 3.121], [3.19, 0.311, 2.981], [0.46, 0.185, 3.701], [9.839, 3.921, 6.186], [5.708, 3.417, 4.022], [8.413, 4.809, 3.953], [8.873, 6.368, 5.951], [8.828, 2.33, 7.936], [2.664, 0.148, 8.066], [2.528, 6.461, 0.871], [8.978, 4.61, 0.684], [7.519, 9.76, 4.223], [1.745, 3.91, 6.888], [0.785, 8.862, 7.273], [3.508, 7.102, 6.499], [0.534, 1.454, 5.968], [6.71, 8.559, 9.11], [2.632, 8.28, 9.165], [6.7, 9.78, 0.939], [9.942, 8.526, 5.22], [6.599, 3.51, 6.727]], "Sn": [[2.606, 2.965, 0.779], [0.222, 10.174, 5.682], [4.828, 2.904, 5.821], [7.973, 7.971, 4.986], [0.922, 7.318, 1.836], [10.523, 7.182, 6.825], [10.213, 3.125, 1.471], [1.846, 1.794, 3.716], [10.406, 4.964, 4.528], [5.913, 7.735, 7.462], [8.206, 5.811, 2.167], [2.507, 10.122, 10.129], [9.291, 6.328, 9.909], [4.801, 0.487, 8.034], [4.896, 0.313, 1.591], [0.197, 10.43, 1.646], [5.169, 5.221, 9.845], [10.026, 1.093, 9.04], [2.754, 8.88, 7.165]]}}, "structure_relaxed_by_dft": {"cubic_cell_side_angstrom": 10.706, "positions_angstrom": {"Ga": [[5.63, 8.664, 10.595], [0.129, 4.13, 7.856], [7.51, 3.209, 3.966], [9.439, 2.041, 6.21], [2.0, 6.565, 9.728], [5.803, 10.301, 4.695], [8.318, 9.364, 8.198], [2.757, 5.388, 7.008], [3.919, 7.226, 1.812], [4.8, 4.245, 2.533], [4.556, 6.544, 4.912], [7.048, 2.638, 8.278], [7.336, 3.229, 0.691], [2.124, 2.064, 7.14], [7.729, 0.476, 0.223], [3.069, 9.346, 3.754]], "Mg": [[8.195, 8.797, 1.864], [7.99, 0.692, 3.263], [7.739, 5.124, 6.989]], "O": [[0.298, 6.903, 10.588], [0.759, 2.42, 8.579], [6.648, 3.797, 9.707], [4.545, 6.02, 3.119], [9.224, 4.958, 8.495], [2.986, 2.053, 5.342], [2.444, 7.71, 3.155], [4.55, 10.116, 9.854], [0.333, 3.328, 3.478], [9.066, 2.085, 10.651], [8.328, 2.611, 2.336], [5.149, 6.87, 0.251], [6.313, 1.63, 0.707], [1.773, 9.264, 1.111], [6.536, 4.615, 1.734], [4.263, 4.091, 0.591], [1.007, 6.019, 8.114], [3.382, 5.446, 8.893], [2.23, 9.75, 5.384], [8.255, 1.786, 4.867], [6.603, 0.931, 8.717], [0.954, 6.149, 5.477], [8.782, 10.315, 9.689], [3.372, 1.189, 0.328], [5.927, 0.751, 3.22], [3.147, 3.15, 2.678], [10.169, 8.602, 2.169], [4.095, 4.825, 5.756], [4.038, 2.401, 7.742], [8.124, 7.134, 0.587], [8.922, 0.04, 1.7], [9.548, 10.679, 7.205], [7.356, 8.912, 6.669], [4.382, 9.01, 1.467], [0.616, 0.11, 10.227], [4.7, 9.306, 7.243], [4.712, 8.781, 4.438], [9.264, 7.717, 8.374], [0.962, 3.973, 0.347], [5.416, 0.867, 6.032], [0.961, 1.662, 1.675], [6.247, 5.943, 8.261], [10.349, 5.925, 2.701], [6.26, 6.791, 5.652], [7.575, 7.384, 3.12], [3.186, 0.322, 2.971], [0.449, 0.203, 3.698], [9.817, 3.902, 6.175], [5.681, 3.396, 4.012], [8.402, 4.795, 3.946], [8.88, 6.352, 5.929], [8.846, 2.352, 7.956], [2.664, 0.165, 8.05], [2.515, 6.431, 0.868], [8.964, 4.611, 0.684], [7.537, 9.735, 4.177], [1.732, 3.887, 6.873], [0.779, 8.87, 7.274], [3.508, 7.106, 6.503], [0.555, 1.449, 5.98], [6.702, 8.555, 9.087], [2.638, 8.275, 9.155], [6.691, 9.768, 0.95], [9.934, 8.514, 5.216], [6.607, 3.502, 6.703]], "Sn": [[2.586, 2.969, 0.747], [0.227, 10.162, 5.663], [4.82, 2.905, 5.818], [7.966, 7.952, 4.977], [0.913, 7.299, 1.834], [10.517, 7.177, 6.817], [10.193, 3.123, 1.471], [1.85, 1.804, 3.712], [10.388, 4.956, 4.534], [5.896, 7.724, 7.447], [8.182, 5.8, 2.165], [2.511, 10.105, 10.125], [9.252, 6.344, 9.889], [4.813, 0.494, 8.037], [4.893, 0.324, 1.588], [0.198, 10.414, 1.646], [5.16, 5.206, 9.824], [10.025, 1.09, 9.042], [2.751, 8.884, 7.153]]}}, "run_times": ["melt and quench on the learned potential PET-MAD-S 1.6 (with VASP's single points, to correct its pressure), 6 runs (97 to 103 atoms): 2,618 to 4,922 s each on 16 vCPUs (AMD EPYC, Intel Xeon).", "r²SCAN+rVV10 relaxation in VASP, 6 runs (97 to 103 atoms): 801 to 1,766 s each on 16 vCPUs (AMD EPYC, Intel Xeon).", "r²SCAN response to a field in VASP, 4 runs (97 to 103 atoms): 1,998 to 2,701 s each on 16 vCPUs (AMD EPYC, Intel Xeon).", "r²SCAN+rVV10 force constants in VASP, 4 runs (97 to 103 atoms): 1,478 to 2,561 s each on 16 vCPUs (AMD EPYC).", "r²SCAN+rVV10 elastic constants in VASP, 6 runs (97 to 103 atoms): 1,653 to 5,358 s each on 16 vCPUs (AMD EPYC, Intel Xeon).", "HSE06 levels in VASP, 4 runs (97 to 103 atoms): 261 to 362 s each on 16 vCPUs (AMD EPYC, Intel Xeon).", "r²SCAN optical spectrum in VASP, 4 runs (97 to 103 atoms): 1,030 to 5,299 s each on 16 vCPUs (AMD EPYC, Intel Xeon)."]}